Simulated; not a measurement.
{"material": "amorphous Ga₇₂Zr₂₈ oxide", "family": "amorphous oxide semiconductors", "design": {"base": "Ga", "second": "Zr", "second_percent": 28, "third": null, "third_percent": 0, "fourth": null, "fourth_percent": 0}, "nominal_atomic_percent": {"Ga": 27.27, "O": 62.12, "Zr": 10.61}, "method": "One cell of this glass, which learned potentials quenched from the melt and DFT then relaxed. One cell's values scatter about the glass's. Springs kept the hot anions from pairing. So fast a quench leaves more disorder than a real glass has, and the composition may really crystallise or unmix. VASP then calculated the cells in r²SCAN+rVV10 at one k-point, without spin. A cell counts as relaxed if no force is over 0.15 eV/Å. A learned potential proposes how the ions follow a strain or a field, and directions in which it slides are pinned. That can leave one cell's modulus a fifth too high. The moduli are Voigt's averages, an upper bound. Neighbours are counted within 1.32 times the cation's usual distance to its three nearest anions, and their means are over the cations. The mean bond length averages each kind of bond's median. The formation energy is from the elements' crystals and molecules, whose runs had their own cutoff and k-meshes, with no correction. The electrons' responses are plain r²SCAN's. The spectrum is of independent electrons on a finer mesh, with the empty bands raised by HSE06's shift. Tauc's line is fitted where α is 30,000 to 200,000 per cm, and no gap is given where it ends well below the cells' lowest transitions. The index is at 633 nm, from ε∞ in a finite field, with that spectrum's dispersion.", "check_against_measurements": {"summary": "Against measurements on dense films and bulk glasses of oxides and oxynitrides, this method's mean error, and its root-mean-square error in a change, were: density 1% low and 5% (45 cases); Young's modulus 18% low and 21% (29 cases); index 1% high and 3% (34 cases); dielectric constant κ 3% low and 37% (76 cases); Tauc gap 13% low and 23% (31 cases, and 1 with no value). Over amorphous materials of all sorts, they were 1% high and 2% for 50 bond lengths, and 1% high and 13% for 53 coordination numbers. No formation energy or thermal conductivity was compared.", "properties": {"density": {"bar": "met", "least_change_taken_as_resolved": "12%"}, "Young's modulus": {"bar": "missed, with an error in a change of 21% (23% among films), against a bar of 11% and 64% for predicting no change", "least_change_taken_as_resolved": "26%"}, "refractive index": {"bar": "missed, with an error in a change of 4.1% among films, against a bar of 3.5% and 19% for predicting no change", "least_change_taken_as_resolved": "7%"}, "dielectric constant κ": {"bar": "missed, with an error in a change of 37% (45% among films), against a bar of 15% and 90% for predicting no change", "least_change_taken_as_resolved": "57%"}, "mean bond length": {"bar": "missed, with an error in a change of 2.7% among films, against a bar of 2% and 22% for predicting no change", "least_change_taken_as_resolved": "4%"}, "mean coordination number": {"bar": "missed, with an error in a change of 13% (15% among films), against a bar of 10% and 69% for predicting no change", "least_change_taken_as_resolved": "17%"}}}, "atoms_in_the_cell": {"Ga": 28, "O": 64, "Zr": 11}, "density_g_per_cm3": 5.427, "youngs_modulus_gpa": 101.888, "mean_coordination": 5.282, "mean_bond_length_angstrom": 1.988, "formation_energy_ev_per_atom": -2.532, "static_dielectric_constant": 15.777, "refractive_index": 1.997, "tauc_gap_ev": 4.605, "bulk_modulus_gpa": 106.806, "shear_modulus_gpa": 37.989, "electronic_dielectric_constant": 3.871, "hse06_gap_between_levels_at_gamma_ev": 4.253, "failures": [], "structure_from_the_learned_potential": {"cubic_cell_side_angstrom": 10.714, "positions_angstrom": {"Ga": [[3.407, 1.534, 6.835], [2.512, 4.998, 3.122], [4.877, 6.537, 8.629], [4.32, 2.433, 2.027], [10.494, 2.905, 5.994], [6.653, 3.615, 2.972], [8.14, 6.58, 9.537], [4.179, 4.604, 5.969], [8.732, 4.175, 0.682], [6.295, 2.413, 5.73], [3.063, 7.462, 0.792], [9.109, 8.201, 1.642], [9.556, 7.914, 6.933], [0.513, 5.978, 0.561], [0.553, 2.905, 0.611], [10.432, 5.112, 8.184], [4.445, 7.252, 4.004], [0.767, 9.428, 0.086], [1.171, 7.723, 3.156], [1.584, 1.859, 3.337], [7.699, 7.583, 4.215], [1.664, 7.461, 8.462], [3.965, 9.509, 8.339], [5.7, 0.477, 10.562], [8.741, 0.085, 5.657], [5.531, 3.945, 10.661], [9.562, 0.63, 2.047], [2.965, 1.339, 10.268]], "O": [[7.775, 9.331, 4.852], [9.419, 0.816, 9.059], [2.354, 5.917, 1.478], [5.155, 9.936, 4.125], [9.279, 5.82, 0.065], [8.32, 7.905, 8.281], [9.702, 2.965, 10.392], [0.126, 4.411, 1.664], [10.348, 9.579, 6.552], [4.05, 10.625, 9.775], [4.491, 2.679, 5.829], [10.613, 7.185, 1.875], [2.174, 9.1, 7.688], [8.184, 8.178, 0.067], [7.622, 10.107, 7.253], [6.347, 6.505, 9.942], [3.899, 5.501, 4.304], [6.886, 0.801, 5.274], [0.225, 6.779, 7.471], [2.614, 4.167, 6.748], [4.265, 7.844, 10.225], [8.399, 3.712, 2.43], [10.172, 9.727, 1.357], [0.401, 1.592, 1.903], [6.96, 1.135, 9.356], [4.857, 2.172, 0.206], [4.419, 10.658, 6.839], [5.456, 10.187, 1.506], [1.386, 0.294, 9.989], [8.966, 0.574, 3.782], [3.178, 0.935, 1.678], [5.96, 7.485, 4.966], [1.428, 7.688, 10.324], [4.407, 4.736, 9.519], [5.342, 4.231, 1.8], [5.114, 8.246, 7.616], [5.833, 1.911, 3.031], [0.296, 8.825, 4.287], [6.58, 4.05, 4.762], [2.911, 8.328, 4.311], [7.284, 3.105, 7.146], [7.444, 8.525, 2.471], [4.558, 7.744, 2.186], [0.531, 3.016, 4.334], [2.274, 0.269, 4.021], [0.922, 5.187, 9.609], [0.222, 3.434, 7.71], [10.374, 9.262, 9.193], [3.169, 2.179, 8.513], [8.571, 6.244, 3.322], [1.065, 5.913, 3.885], [5.538, 5.447, 6.993], [7.288, 3.74, 10.283], [2.855, 3.202, 2.938], [8.467, 6.876, 5.862], [6.326, 9.5, 9.89], [8.583, 5.147, 8.209], [2.131, 8.851, 1.756], [9.3, 4.293, 5.446], [7.855, 0.57, 1.389], [3.041, 6.314, 8.222], [9.687, 1.373, 6.59], [2.186, 3.016, 10.627], [1.697, 0.775, 6.552]], "Zr": [[6.092, 8.179, 0.618], [3.687, 9.953, 2.702], [7.52, 5.108, 6.372], [0.356, 0.191, 8.129], [1.631, 9.637, 5.46], [2.586, 4.189, 8.739], [6.001, 9.466, 6.093], [8.213, 9.823, 9.187], [8.255, 2.48, 8.853], [9.96, 4.871, 3.577], [6.938, 0.018, 3.167]]}}, "structure_relaxed_by_dft": {"cubic_cell_side_angstrom": 10.679, "positions_angstrom": {"Ga": [[3.36, 1.541, 6.781], [2.532, 4.99, 3.08], [4.841, 6.511, 8.612], [4.304, 2.449, 2.019], [10.485, 2.874, 5.989], [6.62, 3.618, 2.97], [8.113, 6.52, 9.543], [4.117, 4.609, 5.953], [8.703, 4.136, 0.682], [6.262, 2.415, 5.702], [3.058, 7.453, 0.752], [9.06, 7.978, 1.727], [9.506, 7.904, 6.889], [0.575, 5.902, 0.557], [0.561, 2.851, 0.622], [10.398, 5.095, 8.126], [4.441, 7.25, 3.989], [0.733, 9.344, 0.142], [1.196, 7.719, 3.154], [1.586, 1.836, 3.306], [7.671, 7.58, 4.19], [1.651, 7.438, 8.395], [3.966, 9.467, 8.355], [5.742, 0.519, 10.551], [8.703, 0.104, 5.658], [5.521, 3.985, 10.614], [9.489, 0.583, 2.022], [2.965, 1.325, 10.265]], "O": [[7.758, 9.314, 4.832], [9.405, 0.775, 9.095], [2.421, 5.856, 1.418], [5.126, 9.877, 4.122], [9.286, 5.779, 0.098], [8.275, 7.828, 8.254], [9.684, 2.935, 10.358], [0.171, 4.359, 1.703], [10.309, 9.579, 6.539], [4.073, 10.607, 9.765], [4.461, 2.691, 5.798], [0.066, 7.214, 1.76], [2.165, 9.095, 7.639], [8.152, 8.085, 0.11], [7.617, 10.028, 7.245], [6.311, 6.425, 9.962], [3.895, 5.496, 4.287], [6.832, 0.781, 5.288], [0.218, 6.753, 7.394], [2.538, 4.112, 6.687], [4.26, 7.846, 10.129], [8.372, 3.802, 2.464], [10.041, 9.624, 1.368], [0.386, 1.529, 1.895], [6.937, 1.14, 9.267], [4.856, 2.197, 0.207], [4.362, 10.612, 6.803], [5.405, 10.185, 1.507], [1.379, 0.263, 9.996], [8.895, 0.628, 3.771], [3.133, 0.965, 1.68], [5.951, 7.444, 4.971], [1.48, 7.662, 10.248], [4.357, 4.717, 9.465], [5.32, 4.258, 1.798], [5.117, 8.216, 7.588], [5.799, 1.922, 3.061], [0.28, 8.799, 4.283], [6.581, 4.08, 4.753], [2.882, 8.294, 4.276], [7.242, 3.111, 7.119], [7.328, 8.543, 2.463], [4.536, 7.722, 2.161], [0.496, 2.992, 4.293], [2.289, 0.269, 4.029], [0.924, 5.168, 9.552], [0.227, 3.392, 7.72], [10.355, 9.179, 9.153], [3.104, 2.142, 8.478], [8.73, 6.468, 3.143], [1.078, 5.896, 3.86], [5.497, 5.427, 6.978], [7.274, 3.708, 10.241], [2.851, 3.194, 2.957], [8.453, 6.829, 5.795], [6.33, 9.477, 9.88], [8.551, 5.095, 8.202], [2.142, 8.868, 1.718], [9.293, 4.304, 5.438], [7.763, 0.627, 1.365], [3.02, 6.284, 8.101], [9.576, 1.415, 6.649], [2.192, 3.021, 10.599], [1.616, 0.822, 6.502]], "Zr": [[6.079, 8.155, 0.635], [3.672, 9.939, 2.69], [7.463, 5.101, 6.389], [0.375, 0.19, 8.151], [1.617, 9.617, 5.466], [2.552, 4.15, 8.689], [5.976, 9.439, 6.089], [8.204, 9.749, 9.181], [8.268, 2.454, 8.789], [9.966, 4.849, 3.593], [6.893, 0.006, 3.162]]}}, "run_times": ["melt and quench on the learned potential PET-MAD-S 1.6 (with VASP's single points, to correct its pressure), 6 runs (100 to 103 atoms): 1,911 to 4,071 s each on 16 vCPUs (AMD EPYC, Intel Xeon).", "r²SCAN+rVV10 relaxation in VASP, 6 runs (100 to 103 atoms): 550 to 1,011 s each on 16 vCPUs (AMD EPYC, Intel Xeon).", "r²SCAN response to a field in VASP, 4 runs (103 atoms): 1,505 to 1,764 s each on 16 vCPUs (AMD EPYC, Intel Xeon).", "r²SCAN+rVV10 force constants in VASP, 4 runs (103 atoms): 1,282 to 1,370 s each on 16 vCPUs (AMD EPYC, Intel Xeon).", "r²SCAN+rVV10 elastic constants in VASP, 6 runs (100 to 103 atoms): 1,629 to 2,778 s each on 16 vCPUs (AMD EPYC, Intel Xeon).", "HSE06 levels in VASP, 4 runs (103 atoms): 326 to 528 s each on 16 vCPUs (AMD EPYC, Intel Xeon).", "r²SCAN optical spectrum in VASP, 4 runs (103 atoms): 1,806 to 2,201 s each on 16 vCPUs (AMD EPYC, Intel Xeon)."]}